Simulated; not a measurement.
{"reaction": "[SnCl₃(OH)₃]²⁻ + 2 H⁺ + 2 e⁻ ⇌ [SnCl₃(OH)]²⁻ + 2 H₂O", "what": "Reduction of Sn(IV) with 3 × chloride, at a net charge of −2, to Sn(II), with a proton for each electron", "ligand": {"name": "chloride", "as_a_neutral_molecule": "HCl", "SMILES_without_its_movable_protons,_and_with_its_donors_numbered": "[Cl-:1]"}, "about": "An equilibrium in water at 25 °C and infinite dilution, of the sort that decides what wet etches, cleans and polishes dissolve and keep in solution. A complex here has one central atom, and is given in its lowest form found, with whatever number of bound waters that has. Ions and ligands are crossed to fill series, so many of these species would really precipitate, polymerise or react further, or form too slowly to be seen, and none of that is considered.", "series": ["Reduction of M(IV) with 3 × chloride, at a net charge of −2, to M(II), with a proton for each electron", "Reduction of Sn(IV) with 3 × L, at a net charge of −2, to Sn(II), with a proton for each electron", "Reduction of Sn(IV) with n × chloride, at a net charge of −2, to Sn(II), with a proton for each electron", "Reduction of Sn(IV) with 3 × chloride, at a net charge of q, to Sn(II), with a proton for each electron"], "method": {"solvent": "There are two models of the water, both inside a continuum. The fuller one gives each solute 12 explicit outer waters, beyond any that are bound to its centre. The other has no outer waters. The continuum has no hydrogen bonds, and hydrates small or highly charged ions too weakly, so without outer waters a reaction that neutralises charge is often too favourable by many powers of ten.", "structures": "The learned potential OrbMol-v2, with a cheap continuum and corrections from DFT, searched the number of bound waters, the donors, the protons' places, the shape and the conformation. The lowest forms were then relaxed in B3LYP-D4 by PySCF, in C-PCM water with SMD's radii, with def2-SVP on H to F, def2-TZVP on heavier atoms (less the main groups' f functions), and diffuse functions on N, chalcogens and halogens. They were ranked by their free energy in ωB97M-V, the main method, less 8 kJ/mol for each bound water, which is our estimate of its gain from outer waters. The lowest was given outer waters, as were any close second and any likely form with one or two more bound waters, which may last only among outer ones. The lowest of those was then taken, by that method and the potential's vibrations, or by DFT's own where those were in doubt. It's used in every method. The model with no outer waters uses the form from which that cluster was begun, which needn't be its own lowest. Except under its clusters, a species is described below as it is with no outer waters.", "outer_waters": "The learned potential searched about 250 arrangements of the outer waters on that form, and B3LYP-D4 relaxed the whole of the likeliest cluster in which the solute keeps its protons and ligands. Its vibrations are from one-sided differences of DFT's forces, less the potential's estimate of their anharmonic error. A solute X has the chemical potential of X(H₂O)₁₂, less that of (H₂O)₁₂ at a twelfth of the liquid's concentration. One minimum so stands for the liquid's many arrangements. Bound waters may come off as it relaxes, which leaves more than 12 outer ones, and those further ones are subtracted at water's own chemical potential. The solute's conformation isn't searched again among the waters, so it may keep an inner hydrogen bond that they would really open. A free ligand, or an ion with only water's ligands, usually has the mean of two or three independent searches. Any CCSD(T) value with outer waters is ωB97M-V's, plus what CCSD(T) changes in the reaction without them, in which each proton is for this counted as H₃O⁺ less H₂O. There is none if a species has another form among the waters.", "free_energies": "All methods share the terms for nuclear motion: a rigid rotor with B3LYP-D4's unscaled harmonic vibrations, from differences of its forces, with Grimme's free-rotor entropy for modes under about 100 cm⁻¹. Small imaginary wavenumbers, which waters' nearly free turns often give, count as real. The terms include the spin's multiplicity and the symmetry number, which for a complex and its clusters is that of its donors on the nearest ideal polyhedron, halved if it's chiral and its ligand isn't. A linear complex has the whole molecule's, if that is larger. Other forms, conformers and orbital degeneracy aren't counted. Solutes are at 1 mol/L, and water is the pure liquid.", "energies": "Final energies are single points by PySCF, in the def2-TZVPD basis with density fitting, in SMD's continuum of water at 25 °C, with SMD18's radii for Br and I and at least 2 Å for each metal. Elements past Kr have def2's scalar-relativistic core potentials, and there is no other relativity, no spin–orbit coupling and no counterpoise correction. The second continuum is C-PCM, with 1.2 times the van der Waals radii (1.32 Å for H, and at least 2.4 Å for metals) and no surface tensions. The values in a vacuum are on the same structures. There most ions with two or more negative charges don't bind their last electrons, which only the basis holds in. CCSD(T) is a composite estimate of its basis limit in a vacuum, with ωB97M-V's solvation energy added: Hartree–Fock in quadruple zeta, MP2's correlation extrapolated from triple and quadruple zeta (both by PySCF), and Psi4's DLPNO-CCSD(T) less its local MP2 in triple zeta, with its normal cut-offs, but for a tight one on pairs and looser ones on triples. The bases are jun-cc-pV(n+d)Z for H, B to F and Al to Cl, cc-pwCVnZ for the d block, and aug-cc-pwCVnZ less its highest diffuse shell for the heavier p block, with core potentials from Cu on. The d block's outer cores and the heavier p block's d shells are correlated, and other cores are frozen. On 14 small reactions of ours, the local approximation was 0.014 eV (0.6% of their mean size) from canonical CCSD(T) on average, and at most 0.04 eV (3%), and bound every complex a little too weakly.", "water": "With outer waters, a water molecule's chemical potential is the step from (H₂O)₁₂ to (H₂O)₁₃, by the means of about 16 searches of each. Without them, it's that of one molecule in the continuum, at 55.34 mol/L.", "electrons": "The electron is at the standard hydrogen electrode, with H₂ gas at 1 bar calculated in the same method.", "properties": "Charges, spins and Wiberg's bond orders are of ωB97M-V's orbitals in SMD, in intrinsic atomic orbitals that are built on the free atoms' Hartree–Fock orbitals. The frontier levels are that calculation's too, where the lowest empty one is often a diffuse state, and the dipole is about the centre of mass.", "tests": "Of 464 species that were searched again with twice the starts, 13 came out over 14 kJ/mol lower with outer waters, which is 2.5 powers of ten in a constant, and 13 as much higher. The largest fall was 25 kJ/mol. Of 925 searches of outer waters on ions that had several, 1 ended over 25 kJ/mol above their middle one, or the lower of two. Such a stray is left out, but wouldn't be noticed in a complex with a ligand, which nearly always has only one. In 189 reactions with no outer waters, ωB97M-V/def2-QZVPPD was 2.9 kJ/mol from the main method on average (4.2% of their free energies' mean size). In 189 reactions with no outer waters, ωB97M-V by Psi4 was 0.9 kJ/mol from the main method on average (1.3% of their free energies' mean size).", "runs": "The runs below include those on rival forms, whose warnings needn't apply to the forms that are used."}, "doubts": ["Some of these results are doubtful; see the notes after them."], "results": [{"model": "with 12 outer waters", "equation": "[SnCl₃(OH)₃]²⁻ + 2 H⁺ + 2 e⁻ ⇌ [SnCl₃(OH)]²⁻ + 2 H₂O", "known_error": "Against 76 potentials that were measured, or follow from measured constants, ωB97M-V's values with 12 outer waters were 0.20 V off on average (34% of their mean size), with a mean error of +0.12. The other methods' average misses were: PBE0-D3(BJ) 0.19, r²SCAN-D4 0.31, CCSD(T) 0.08 (on 12). Between like-charged cases that differ only in the ion or the ligand, the 104 changes were off by 35% of their measured mean size, and 96% of the 83 of 0.2 V or more had the right sign. Within one oxidation state, the 46 changes were off by 14% of their measured mean size, and 100% of the 35 of 0.2 V or more had the right sign. The check of ωB97M-V, whose marks were 0.3 V, 50% and 85%, was passed. For the 2 with this case's charges, the mean error was −0.12. For the 4 with this ion, the mean error was −0.08. For the 6 with this ligand, the mean error was +0.02, with a standard deviation of 0.19.", "scatter": "Independent searches of one solute's outer waters scatter by about 6 kJ/mol, which here is a standard deviation of about 0.04 in the value.", "standard potential against the hydrogen electrode, in V": {"ωB97M-V": 0.18, "PBE0-D3(BJ)": 0.3, "r²SCAN-D4": 0.11, "CCSD(T)": 0.15}, "agreement": "The 4 methods agree in sign, and span 0.19, or 106% of ωB97M-V's value. They share the structures and the model of the water, whose errors aren't in that spread."}, {"model": "with no outer waters", "equation": "[SnCl₃(OH)₃]²⁻ + 2 H⁺ + 2 e⁻ ⇌ [SnCl₃(OH)]²⁻ + 2 H₂O", "known_error": "Against 76 potentials that were measured, or follow from measured constants, ωB97M-V's values with no outer waters were 0.47 V off on average (83% of their mean size), with a mean error of +0.43. The other methods' average misses were: PBE0-D3(BJ) 0.36, r²SCAN-D4 0.27, LC-ωPBE-D3(BJ) 0.44, CCSD(T) 0.29 (on 12). Between like-charged cases that differ only in the ion or the ligand, the 104 changes were off by 29% of their measured mean size, and 99% of the 83 of 0.2 V or more had the right sign. Within one oxidation state, the 46 changes were off by 18% of their measured mean size, and 100% of the 35 of 0.2 V or more had the right sign. The check of ωB97M-V, whose marks were 0.3 V, 50% and 85%, was missed. For the 2 with this case's charges, the mean error was −0.19. For the 4 with this ion, the mean error was +0.70. For the 6 with this ligand, the mean error was +0.51, with a standard deviation of 0.38.", "standard potential against the hydrogen electrode, in V": {"ωB97M-V": 0.24, "PBE0-D3(BJ)": 0.31, "r²SCAN-D4": 0.15, "LC-ωPBE-D3(BJ)": 0.14, "CCSD(T)": 0.21}, "agreement": "The 5 methods agree in sign, and span 0.17, or 71% of ωB97M-V's value. They share the structures and the model of the water, whose errors aren't in that spread.", "in_another_continuum": {"ωB97M-V in C-PCM": 0.31}}], "change_per_unit_of_pH_V": -0.059, "free_energy's_parts_kJ_per_mol, with H₂ as the reductant": {"ωB97M-V energy in a vacuum": -20.1, "ωB97M-V SMD solvation": -18.2, "B3LYP-D4 nuclear motion, with spin and symmetry": -7.5, "total with no outer waters": -45.8, "ωB97M-V change to the model with outer waters": 11.6, "total with 12 outer waters": -34.2}, "species": [{"species": "[SnCl₃(OH)₃]²⁻", "spin": "singlet", "coordination_number": 6, "shape": "octahedral", "opposite_each_other": ["Cl and Cl", "Cl and OH", "OH and OH"], "bonds_to_the_centre": [{"donor": "Cl", "B3LYP-D4_lengths_Å": [2.519, 2.546, 2.553], "ωB97M-V_bond_orders": [0.54, 0.52, 0.51]}, {"donor": "OH", "B3LYP-D4_lengths_Å": [2.056, 2.059, 2.061], "ωB97M-V_bond_orders": [0.56, 0.55, 0.53]}], "ωB97M-V_charges_e": {"Sn": 1.62, "Cl, on average": -0.6, "OH, on average": -0.6}, "most_positive_proton": {"on": "O", "ωB97M-V_charge_e": 0.379, "B3LYP-D4_bond_length_Å": 0.97}, "ωB97M-V_levels_eV": {"highest filled": -9.573, "lowest empty": 0.322}, "ωB97M-V_dipole_D": 2.46, "ωB97M-V_SMD_solvation_energy_kJ_per_mol": -764.8, "CCSD_T1_diagnostic": 0.0135, "B3LYP-D4_zero_point_energy_kJ_per_mol": 107.6, "symmetry_number": 2, "searched": {"relaxations by the learned potential": 352, "constitutions ranked by DFT": 5, "forms that DFT began to relax": 9}, "B3LYP-D4_harmonic_wavenumbers_cm⁻¹": "92 98 114 123 150 155 175 181 205 208 213 215 237 240 254 456 501 514 816 842 858 3773 3783 3793", "B3LYP-D4_atoms_Å": "Sn 0.000 0.000 0.000; Cl -1.799 0.642 1.694; Cl -1.379 -2.058 -0.588; Cl 1.818 -0.818 -1.540; O -0.974 0.995 -1.517; O 1.047 1.726 0.412; O 0.964 -0.979 1.529; H -1.584 0.378 -1.952; H 0.859 2.388 -0.271; H 0.400 -0.918 2.316", "its_clusters_with_outer_waters": [{"hydrogen_bonds_given_to_the_outer_waters": 3, "hydrogen_bonds_taken_from_them": 9, "ωB97M-V_charge_on_them_e": -0.49, "B3LYP-D4_bonds_to_the_centre_Å": {"Cl": [2.528, 2.534, 2.54], "OH": [2.056, 2.058, 2.059]}, "ωB97M-V_chemical_potential_less_that_with_no_outer_waters_kJ_per_mol": -11.2}], "the_first_cluster's_B3LYP-D4_atoms_Å": "Sn 0.000 0.000 0.000; Cl -1.738 0.841 1.631; Cl -1.649 -1.815 -0.663; Cl 1.594 -1.006 -1.693; O -0.711 1.277 -1.450; O 1.311 1.447 0.644; O 0.811 -1.306 1.368; H -1.214 0.807 -2.150; H 1.185 2.326 0.222; H 0.918 -0.901 2.262; O 3.404 -1.986 1.030; H 3.517 -2.139 0.079; H 2.434 -1.783 1.122; O 3.518 1.333 -2.778; H 3.042 0.558 -2.420; H 4.134 1.599 -2.052; O 1.005 4.086 -0.380; H 1.190 3.773 -1.297; H 0.023 4.097 -0.361; O 1.083 2.204 3.226; H 0.176 2.528 3.327; H 1.140 1.932 2.269; O -2.136 -0.227 -3.409; H -1.517 -0.495 -4.106; H -2.111 -0.961 -2.765; O 1.084 -0.447 4.021; H 0.158 -0.727 4.184; H 1.043 0.524 3.851; O -1.773 3.648 -0.705; H -1.464 2.744 -0.986; H -2.005 4.099 -1.530; O 1.150 2.801 -2.825; H 0.520 2.180 -2.382; H 2.012 2.326 -2.835; O 5.181 2.033 -0.697; H 4.751 1.541 0.055; H 6.064 1.643 -0.783; O -0.656 -3.387 2.227; H -1.332 -3.545 1.551; H -0.093 -2.662 1.837; O 3.842 0.790 1.291; H 3.825 -0.190 1.217; H 2.914 1.055 1.052; O -1.606 -1.418 3.974; H -1.346 -2.200 3.432; H -1.785 -0.733 3.301"}, {"species": "[SnCl₃(OH)]²⁻", "spin": "singlet", "coordination_number": 4, "shape": "seesaw", "opposite_each_other": ["Cl and Cl"], "bonds_to_the_centre": [{"donor": "Cl", "B3LYP-D4_lengths_Å": [2.62, 2.752, 2.971], "ωB97M-V_bond_orders": [0.57, 0.44, 0.3]}, {"donor": "OH", "B3LYP-D4_lengths_Å": [2.112], "ωB97M-V_bond_orders": [0.59]}], "ωB97M-V_charges_e": {"Sn": 0.81, "Cl, on average": -0.72, "OH": -0.65}, "most_positive_proton": {"on": "O", "ωB97M-V_charge_e": 0.362, "B3LYP-D4_bond_length_Å": 0.973}, "ωB97M-V_levels_eV": {"highest filled": -7.885, "lowest empty": 0.83}, "ωB97M-V_dipole_D": 5.13, "ωB97M-V_SMD_solvation_energy_kJ_per_mol": -721.5, "CCSD_T1_diagnostic": 0.0137, "B3LYP-D4_zero_point_energy_kJ_per_mol": 37.4, "symmetry_number": 1, "searched": {"relaxations by the learned potential": 352, "constitutions ranked by DFT": 6, "forms that DFT began to relax": 11}, "B3LYP-D4_harmonic_wavenumbers_cm⁻¹": "48 54 81 96 141 149 168 198 361 432 793 3734", "B3LYP-D4_atoms_Å": "Sn 0.000 0.000 0.000; Cl 0.158 -0.105 2.613; Cl 2.697 0.479 -0.265; Cl -2.952 0.327 0.077; O -0.222 2.100 -0.058; H -1.184 2.234 -0.008", "its_clusters_with_outer_waters": [{"hydrogen_bonds_given_to_the_outer_waters": 0, "hydrogen_bonds_taken_from_them": 8, "ωB97M-V_charge_on_them_e": -0.53, "B3LYP-D4_bonds_to_the_centre_Å": {"Cl": [2.65, 2.776, 2.961], "OH": [2.124]}, "ωB97M-V_chemical_potential_less_that_with_no_outer_waters_kJ_per_mol": -17.6}], "the_first_cluster's_B3LYP-D4_atoms_Å": "Sn 0.000 0.000 0.000; Cl -0.418 0.876 2.466; Cl 2.706 -0.458 0.420; Cl -2.574 0.951 -1.112; O 0.605 1.941 -0.615; H -0.169 2.420 -0.953; O -3.051 3.892 -0.034; H -2.627 3.853 0.858; H -2.926 2.990 -0.401; O 4.304 3.565 -0.463; H 4.622 2.875 0.164; H 3.824 3.067 -1.167; O 0.132 5.667 1.275; H 0.854 5.002 1.154; H -0.299 5.721 0.391; O -1.205 5.541 -1.180; H -1.929 4.955 -0.836; H -1.651 6.347 -1.478; O 3.069 2.700 3.285; H 2.567 3.056 2.508; H 3.328 3.481 3.797; O 2.706 2.195 -2.289; H 2.424 2.777 -3.010; H 1.899 2.089 -1.713; O 4.915 1.629 1.482; H 4.380 2.023 2.210; H 4.326 0.929 1.134; O 1.922 3.636 0.999; H 2.757 3.760 0.490; H 1.406 2.976 0.457; O -1.685 3.891 2.362; H -1.000 4.534 2.051; H -1.232 3.025 2.382; O -3.818 -2.468 1.853; H -4.639 -2.663 2.328; H -3.751 -1.483 1.865; O 1.953 -2.370 2.879; H 2.206 -1.802 2.121; H 2.093 -3.274 2.558; O -3.563 0.294 1.834; H -2.692 0.470 2.241; H -3.405 0.508 0.888"}], "notes_on_the_results": {"doubts": ["[SnCl₃(OH)]²⁻: Other clusters with outer waters were dropped as DFT relaxed them (in 3 attempts, a ligand came off the centre), so any that lasted may be untypical."]}, "run_times": ["a search by a learned potential (OrbMol-v2, with a cheap continuum), with single points by B3LYP-D4 in C-PCM water in PySCF, 3 runs (3 to 10 atoms): 18 to 106 s each on 8 vCPUs (AMD EPYC, Intel Xeon).", "relaxation of the likeliest forms by B3LYP-D4 in C-PCM water, in PySCF, 3 runs (9 to 10 atoms): 131 to 308 s each on 8 vCPUs (AMD EPYC, Intel Xeon).", "a search by a learned potential (OrbMol-v2, with a cheap continuum), with single points and forces by B3LYP-D4 in C-PCM water in PySCF, 2 runs (9 to 10 atoms): 92 to 148 s each on 8 vCPUs (AMD EPYC).", "relaxation of the likeliest forms by B3LYP-D4 in C-PCM water, in PySCF (3 atoms): 17 s on 4 vCPUs (AMD EPYC).", "vibrations by B3LYP-D4 in C-PCM water, in PySCF, 3 runs (2 to 6 atoms): 5 to 69 s each on 4 vCPUs (AMD EPYC).", "def2-TZVPD single points in PySCF, in four functionals in SMD water, and in ωB97M-V also in C-PCM and a vacuum, 8 runs (2 to 10 atoms): 5 to 207 s each on 4 vCPUs (AMD EPYC, Intel Xeon).", "vibrations by B3LYP-D4 in C-PCM water, in PySCF (10 atoms): 102 s on 16 vCPUs (AMD EPYC).", "a search of outer waters by a learned potential (OrbMol-v2, with a cheap continuum), 3 runs (42 to 46 atoms): 396 to 637 s each on 32 vCPUs (AMD EPYC, Intel Xeon).", "relaxation with outer waters by B3LYP-D4 in C-PCM water, in PySCF, 3 runs (42 to 46 atoms): 723 to 1,177 s each on 16 vCPUs (AMD EPYC, Intel Xeon).", "vibrations with outer waters by B3LYP-D4 in C-PCM water, in PySCF, 3 runs (42 to 46 atoms): 1,346 to 1,461 s each on 32 vCPUs (AMD EPYC, Intel Xeon).", "def2-TZVPD single points in PySCF, in three functionals in SMD water, 3 runs (42 to 46 atoms): 563 to 1,105 s each on 16 vCPUs (AMD EPYC).", "a search for forms with more bound waters by a learned potential (OrbMol-v2, with a cheap continuum), with single points by B3LYP-D4 in C-PCM water in PySCF (9 atoms): 37 s on 8 vCPUs (AMD EPYC).", "relaxation by B3LYP-D4 in C-PCM water, in PySCF (2 atoms): 17 s on 4 vCPUs (AMD EPYC)."]}